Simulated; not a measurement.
{"formula": "FeOCl", "space_group": "Pmmn", "property": "how the gap and the moments change with volume and pressure", "method": {"name": "a calculation under pressure, starting from the crystal as relaxed in revPBE+D3", "program": "our DFT code", "run_in": "revPBE+D3", "as_run": ["Our DFT code calculated the response to pressure, in revPBE+D3."], "in_general": "The crystal is held at 2% less and more volume, or 1% if its gap is narrow, with its shape and atoms relaxed, in the ground state's own method and magnetic order. The gap is that method's own, and not a hybrid's. No slope counts where the two sides differ widely, as when another band edge or spin state takes over. Our DFT code or VASP gives each cell's forces, stress, moments and levels. Our DFT code relaxes the atoms, and our own scripts do so for VASP, whose stress they correct for its cutoff. They also choose the cells and take differences."}, "caution": "Some of these results are doubtful; see the notes after them.", "structure": {"origin_choice": 2, "cell": {"a": 3.368, "b": 3.679, "c": 7.904}, "sites": [["Fe", "2a", 0.25, 0.25, 0.121], ["O", "2b", 0.25, 0.75, 0.0525], ["Cl", "2b", 0.25, 0.75, 0.6698]], "relaxed_in": "revPBE+D3", "starting_structure": "a measured one from the Crystallography Open Database"}, "values": {"gap's_slope_with_the_logarithm_of_the_volume_in_eV": null, "gap's_slope_with_pressure_in_meV_per_GPa": null, "least_direct_gap's_slope_with_the_logarithm_of_the_volume_in_eV": null, "growth_of_the_moments_for_1%_more_volume_in_%": null, "bulk_modulus_under_hydrostatic_pressure_in_GPa": null}, "notes_on_the_results": {"notes": ["Our DFT code calculated the response to pressure, in revPBE+D3.", "Under pressure: the cell has a strain that costs next to nothing, so no slope is given."], "on_the_method": {"caveats": ["D3's coefficients change steeply with this crystal's size, which may have given it a false cell, energy, modulus or magnetic order."]}}, "run_times": {"this_calculation": ["Our DFT code, revPBE+D3 relaxation in a fixed cell, 5 runs (12 atoms, 224 k-points, spin-polarised): from 6 s (1 step) to 3.7 min (26 steps) on 16 vCPUs (AMD EPYC), summing to 4.9 min."]}}